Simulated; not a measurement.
{"formula": "Mg4ZnGa3", "space_group": "P4/mmm", "property": "relaxed structure and formation energy", "method": {"name": "r²SCAN", "program": "dft", "known_error": "On alloys and other crystals with few anions or none in our tests, it missed measured formation enthalpies by 0.05 eV per atom and volumes by 1.5% on average. Its competing phases and elements may have used any of our builds. Put on one zero, their energies agreed within 0.13 meV per atom in nine of ten, but about one magnetic run in fifty ended in another state."}, "notes": ["DFT took every step of the relaxation. No distortion of lower symmetry was looked for, except any that an order of spins or orbitals brings, so the crystal may be unstable against one.", "The hull is built from a list of measured and predicted phases of these elements, in the same method. Most of those were relaxed by a learned potential and then loosely by DFT, which in a few left the potential's cell as it was.", "The states at the Fermi level are averaged over about 0.1 eV.", "A label such as Ga1 counts that element's sites, in the structure's order.", "The formation energy is relative to hcp Mg, hcp Zn and α-Ga.", "Our list of phases has no other structure of this formula, so none was compared."], "values": {"formation_energy_eV_per_atom": -0.105, "energy_above_hull_meV_per_atom": 63, "cohesive_energy_eV_per_atom": 2.21, "band_gap_eV": 0.0, "states_at_fermi_level_per_eV_per_atom": 0.32, "unenhanced_sommerfeld_coefficient_mJ_per_K2_per_mol_of_atoms": 0.76, "density_g_per_cm3": 4.23, "volume_Å3_per_atom": 18.24, "magnetic_order": "none", "dimensions_of_bonding": 3, "is_polar": false, "nearest_neighbours_Å": {"Mg–Ga": 2.86, "Mg–Zn": 2.86}, "neighbours": {"Mg": "2 Zn at 2.86 Å, 6 Ga (2 at 2.86 and 4 at 2.88 Å) and 6 Mg (1 at 3.25 and 5 at 3.33 Å)", "Zn": "8 Mg at 2.86 Å and 6 Ga (2 at 3.29 and 4 at 3.33 Å)", "Ga1": "8 Mg at 2.88 Å, 2 Zn at 3.29 Å and 4 Ga at 3.33 Å", "Ga2": "8 Mg at 2.86 Å, 2 Ga at 3.29 Å and 4 Zn at 3.33 Å", "Ga3": "8 Mg at 2.88 Å and 6 Ga (2 at 3.29 and 4 at 3.33 Å)"}, "lowest_mixture_of_other_formulas": [{"formula": "MgGa", "space_group": "Cmcm", "share_of_atoms": 0.625, "formation_energy_eV_per_atom": -0.173, "structure_is_by_analogy": true}, {"formula": "Mg2Ga", "space_group": "P-62c", "share_of_atoms": 0.188, "formation_energy_eV_per_atom": -0.154, "structure_is_from": "the Materials Project"}, {"formula": "MgZn2", "space_group": "P6_3/mmc", "share_of_atoms": 0.188, "formation_energy_eV_per_atom": -0.165, "structure_is_from": "the Materials Project"}], "energy_above_that_mixture_meV_per_atom": 63}, "structure": {"cell": {"a": 4.712, "c": 6.574}, "sites": [["Mg", "4i", 0, 0.5, 0.2469], ["Zn", "1a", 0, 0, 0], ["Ga", "1b", 0, 0, 0.5], ["Ga", "1c", 0.5, 0.5, 0], ["Ga", "1d", 0.5, 0.5, 0.5]], "relaxed_in": "r²SCAN", "before_relaxation": {"source": "a calculated one from the Alexandria database", "space_group": "Pmma", "cell": {"a": 9.761, "b": 6.309, "c": 4.925}, "sites": [["Mg", "4g", 0, 0.2483, 0], ["Mg", "4k", 0.25, 0.2476, 0.4092], ["Zn", "2c", 0, 0, 0.5], ["Ga", "2d", 0, 0.5, 0.5], ["Ga", "2e", 0.25, 0, 0.9027], ["Ga", "2f", 0.25, 0.5, 0.9029]]}}, "notes_on_the_results": {"notes": ["The crystal's relaxation began in space group Pmma with 16 atoms in the primitive cell, and ended within 0.03 Å of the higher symmetry of space group P4/mmm.", "Started from a learned potential's guess instead, DFT relaxes the crystal into another form, with space group Pmma and 18.22 Å³ per atom, which is 4 meV per atom lower.", "No moments survive from a start with parallel spins."]}, "run_times": {"relaxation_and_ground_state": ["The learned potential PET-MAD, first guess at the structure, which DFT may not use (16 atoms): 13 s on 4 vCPUs (AMD EPYC).", "r²SCAN single point, 9 runs: from 6 s (8 atoms, 216 k-points, light settings) to 24 s (16 atoms, 36 k-points, spin-polarised) on 4 vCPUs (AMD EPYC), summing to 1.9 min.", "r²SCAN single point, 4 runs (16 atoms): from 7 s (320 k-points) to 11 s (108 k-points, spin-polarised, light settings) on 16 vCPUs (AMD EPYC), summing to 38 s.", "r²SCAN relaxation, 6 runs (16 atoms): from 11 s (120 k-points, 4 steps) to 43 s (320 k-points, 12 steps) on 16 vCPUs (AMD EPYC), summing to 2.1 min.", "r²SCAN relaxation (8 atoms, 256 k-points, 8 steps): 19 s on 4 vCPUs (AMD EPYC).", "r²SCAN single point with band energies (8 atoms, 294 k-points, bands at 157 k-points): 11 s on 4 vCPUs (AMD EPYC).", "Together these used 54 vCPU-minutes."]}}